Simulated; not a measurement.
{"formula": "MnVP2O7", "space_group": "C2", "property": "orbital make-up of the electronic states", "method": {"name": "r²SCAN+U (U = 1.7 eV on Mn and 1 eV on V), with Löwdin's projections of the states", "program": "our DFT code", "known_error": "In our tests on eleven compounds of Cr to Ni, VASP's U, which acts on other orbitals than our DFT code's, gave the d states 1 to 9 points more of the valence edge, in one made the lowest empty state another band's, and moved the d states' centre up by up to 0.4 eV and the anion's p down by up to 0.6 in the five where those were compared, while another choice of orbitals often changes a share by 10 to 60% of itself."}, "notes": ["Our DFT code projects the states on free atoms' orbitals, made orthogonal by Löwdin's method, and our own script averages over energy, so counts and shares are approximate.", "A shell's centre is the mean energy of the middle 80% of its filled states, over all its element's atoms, and its marks are the means around their 10% and 90% points. Its count includes its share of the bonds, so a formally empty shell has one too.", "What a shell has below the lowest energy that is counted, as in the 2s bands of N, O and F, is left out, so its count can be short.", "Energies are from the valence-band top, and states are counted down to −12 eV. A shell may have gaps between its marks, so its centre is a mean and needn't be a level. Weight in a distant band can pull a mark far out, and the centre too.", "The U lowers the filled states of the shell that it acts on and raises the empty ones, so these figures depend on its size.", "The shares of the highest filled and the lowest empty state are means over any states that are degenerate with them. Those within 0.3 eV can differ, since a flatter band nearby can outweigh that state.", "The remaining notes are on the crystal's structure and ground state.", "In our tests on oxides, the gap in r²SCAN with a U missed measured ones by 0.5 eV on average, and was about as often too wide as too narrow.", "r²SCAN+U can choose the wrong magnetic order, or give one to a crystal that really has none."], "caution": "Some of these results are doubtful; see the notes after them.", "structure": {"cell": {"a": 6.604, "b": 8.52, "c": 4.541, "beta": 102.13}, "sites": [["Mn", "2a", 0, 0, 0], ["V", "2a", 0, 0.6241, 0], ["P", "4c", 0.2158, 0.3021, 0.4094], ["O", "2b", 0, 0.2725, 0.5], ["O", "4c", 0.1293, 0.8094, 0.2908], ["O", "4c", 0.2122, 0.4533, 0.2332], ["O", "4c", 0.2392, 0.1567, 0.2213]], "relaxed_in": "r²SCAN+U (U = 1.7 eV on Mn and 1 eV on V)", "starting_structure": "a calculated one from the Open Quantum Materials Database"}, "values": {"filled_shells": {"Mn 3d": {"electrons_per_atom": 5.2, "centre_eV": -4.1, "lower_mark_eV": -6.7, "upper_mark_eV": -2.4}, "V 3d": {"electrons_per_atom": 3.4, "centre_eV": -0.8, "lower_mark_eV": -6.2, "upper_mark_eV": 0.0}, "P 3p": {"electrons_per_atom": 0.9, "centre_eV": -8.13, "lower_mark_eV": -9.7, "upper_mark_eV": -5.2}, "O 2p": {"electrons_per_atom": 4.9, "centre_eV": -5.97, "lower_mark_eV": -9.1, "upper_mark_eV": -3.6}}, "shares_within_0.3_eV_of_the_valence_band_top_percent": {"V 3d": 90, "O 2p": 7, "P 3p": 1, "the rest": 2}, "shares_within_0.3_eV_of_the_conduction_band_bottom_percent": {"Mn 3d": 17, "O 2p": 2, "V 3d": 2, "P 3p": 1, "the rest": 78}, "shares_of_the_highest_filled_state_percent": {"V 3d": 89, "O 2p": 9, "the rest": 1}, "shares_of_the_lowest_empty_state_percent": {"V 3d": 2, "O 2p": 1, "the rest": 96}, "other_spins_edge_below_the_valence_band_top_eV": 1.81, "other_spins_edge_above_the_conduction_band_bottom_eV": 0.13, "top_and_bottom_have_opposite_spins": true}, "ground_state": {"method": "r²SCAN+U", "program": "our DFT code", "energy_above_hull_meV_per_atom": 8, "magnetic_order": "ferrimagnetic", "kind_of_order_is_decided_in_this_method": false}, "notes_on_the_results": {"notes": ["The rest of the states lies in shells that aren't named, such as most elements' outer s, or in no orbital, as between the atoms. At the conduction-band bottom it is so large that the named shells are a poor description. Most metals' empty p shells aren't projected on, so their neighbours' counts and shares take in part of that weight.", "The remaining notes are on the crystal's structure and ground state.", "The magnetic order is undecided, since the lowest states are too close to rank with confidence.", "The gap depends on the order: in r²SCAN+U and on the same k-points, another state, with opposed spins and no net moment, has a gap that is 0.16 eV wider."]}, "run_times": {"this_property": ["Our DFT code, r²SCAN+U single point with density of states (11 atoms, 150 k-points, 1,573-point k-mesh for the density of states, spin-polarised): 74 s on 16 vCPUs (AMD EPYC)."]}}